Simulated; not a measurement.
{"formula": "RbInGe2Br8", "space_group": "P-1", "property": "one free layer's structure and bands, and the energy to peel it off the crystal", "method": {"name": "r²SCAN+rVV10, with HSE06 for the gap that is marked so", "program": "dft", "known_error": "In our tests its exfoliation energies lay within the wide scatter of measurements for three crystals and 35% under the one measurement for a fourth, the gaps of 11 monolayers were on average a fifth narrower than tunnelling spectra give on a substrate (which itself narrows them), and the ionisation energies of three dichalcogenides were within 0.15 eV of the usual values on a substrate, so that with the narrow gaps their affinities came out 0.4 to 0.6 eV too large, while wide-gap BN's ionisation energy was 1.5 eV too small. Those tests were all without HSE06."}, "notes": ["Here k is in the reciprocal vectors of the layer's cell.", "The layer's values leave out spin–orbit coupling.", "The layer was relaxed with about 14 Å of vacuum between its images, keeping its symmetry, and wasn't tested for distortions or unstable vibrations. Its cell is converged to about 0.3% by its stress, with any steps made between relaxations in fixed cells.", "The space group and the ground state are the bulk crystal's, as are the sizes of the errors in the later notes, though their warnings about the method hold for the layer too.", "The remaining notes are on the crystal's structure and ground state.", "The gap of a halide in r²SCAN+rVV10 is typically 25 to 35% too narrow, by our tests."], "caution": "Some of these results are doubtful; see the notes after them.", "values": {"exfoliation_energy_meV_per_Å2": 13.2, "exfoliation_energy_meV_per_atom": 66, "layer_band_gap_eV": 2.87, "layer_gap_is_direct": null, "layer_least_direct_gap_eV": 2.94, "layer_least_direct_gap_at": "k = (0.5, 0)", "layer_band_gap_hse06_eV": 3.45, "layer_ionisation_energy_eV": 6.39, "layer_electron_affinity_eV": 3.52, "layer_magnetic_order": "none", "layer_thickness_between_outermost_nuclei_Å": 5.88, "layer_strain_when_freed_percent": {"least": -0.8, "greatest": 1.0}, "layer_spacing_in_the_crystal_Å": 6.69, "shortest_contact_between_layers_Å": 3.46}, "structure": {"free_layer": {"layer_group_in_its_standard_setting": "p-1", "cell": {"a": 6.512, "b": 9.417, "gamma": 100.99}, "columns": ["element", "x", "y", "height_Å"], "atoms": [["Rb", 0.0, 0.0, 0.0], ["In", 0.0, 0.5, 0.0], ["Ge", 0.4642, 0.3052, -2.939], ["Ge", 0.5358, 0.6948, 2.939], ["Br", 0.0964, 0.3087, -2.03], ["Br", 0.5089, 0.0979, -1.629], ["Br", 0.6488, 0.5155, -1.573], ["Br", 0.1859, 0.7136, -1.336], ["Br", 0.8141, 0.2864, 1.336], ["Br", 0.3512, 0.4845, 1.573], ["Br", 0.4911, 0.9021, 1.629], ["Br", 0.9036, 0.6913, 2.03]], "relaxed_in": "r²SCAN+rVV10"}, "bulk_crystal": {"cell": {"a": 6.538, "b": 6.795, "c": 9.344, "alpha": 79.81, "beta": 79.78, "gamma": 89.64}, "sites": [["Rb", "1a", 0, 0, 0], ["In", "1b", 0, 0, 0.5], ["Ge", "2i", 0.546, 0.4398, 0.2481], ["Br", "2i", 0.0869, 0.7027, 0.7318], ["Br", "2i", 0.1744, 0.793, 0.3139], ["Br", "2i", 0.3579, 0.2343, 0.4888], ["Br", "2i", 0.4897, 0.221, 0.0762]], "relaxed_in": "r²SCAN+rVV10", "starting_structure": "a calculated one from the Alexandria database"}}, "ground_state": {"method": "r²SCAN+rVV10", "program": "dft", "energy_above_hull_meV_per_atom": 76, "magnetic_order": "none"}, "notes_on_the_results": {"notes": ["The layer's gap comes out indirect, with its valence top at Γ and its conduction bottom at k = (0.5, 0), but by under 0.1 eV, too little for the method to settle.", "In HSE06, by the DFT code, at the same positions and without spin–orbit coupling, the layer's gap is 3.45 eV, direct or nearly so. The crystal's gap in HSE06 is 2.70 eV.", "The shortest contact between the crystal's layers is Ge–Br, which may be partly a chemical bond, unlike those in the van der Waals crystals of our tests.", "The remaining notes are on the crystal's structure and ground state.", "The crystal's relaxation moved far from the starting structure."]}, "run_times": {"this_property": ["r²SCAN+rVV10 single point, 9 runs (12 atoms, 48 k-points): 6 to 15 s each on 16 vCPUs (Intel Xeon), summing to 87 s.", "r²SCAN+rVV10 single point, 2 runs (12 atoms, 12 k-points, cell with vacuum): 23 to 25 s each on 4 vCPUs (Intel Xeon).", "r²SCAN+rVV10 relaxation in a fixed cell, 5 runs (12 atoms, 12 k-points, cell with vacuum): from 10 s (5 steps) to 27 s (6 steps) on 16 vCPUs (Intel Xeon), summing to 79 s.", "r²SCAN+rVV10 single point with band energies, 3 runs (12 atoms, 12 k-points, cell with vacuum): from 11 s (bands at 15 k-points) to 22 s (bands at 60 k-points) on 16 vCPUs, summing to 50 s.", "HSE06 single point with band energies, 2 runs (12 atoms, bands at 2 k-points): 17 s (6 k-points, cell with vacuum) and 17 s (30 k-points) on 32 vCPUs (Intel Xeon).", "Together these used 79 vCPU-minutes."]}}